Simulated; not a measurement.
{"formula": "C4H12Cl2FeO4", "space_group": "P2_1/c", "property": "infrared spectrum", "method": {"name": "r²SCAN+rVV10, from the harmonic vibrations at Γ and the Born charges, with those charges from Berry phases, and with the electronic permittivity in HSE06", "program": "dft", "known_error": "In our tests of r²SCAN on 200 measured infrared and Raman lines of 41 crystals, half of the frequencies were within 1.6% and nine in ten within 7%, soft ones worst, but no intensity was compared with a measurement; none of those tests was on a magnet."}, "notes": ["In our tests HSE06's electronic permittivity was 5% below the measured one in MnO, and 7 to 25% below PBEsol+U's in four oxides.", "By symmetry, the optical modes are 33Ag + 33Bg, seen in Raman spectra alone; and 35Au + 34Bu, seen in infrared spectra alone.", "Only a few kinds of bond are examined in naming a mode's motion, so it may also stretch others.", "The lines are at their harmonic, transverse frequencies. Stability away from Γ wasn't calculated. Intensities are areas, averaged over directions and for a mole of the formula as it's written. A relative one has the largest as 100, and is null where symmetry forbids the line. Brackets give the direction of the field that is absorbed. Only the main shares of the kinetic energy are given.", "Harmonic stretches of bonds to H lie several per cent above the real ones.", "The remaining notes are on the crystal's structure and ground state.", "Without a U, the gap in r²SCAN+rVV10 of a compound with moments on an open d shell can be several times too narrow.", "r²SCAN+rVV10 can choose the wrong magnetic order, or give one to a crystal that really has none."], "values": {"infrared_active_lines": 69, "strongest_line_cm-1": 3448, "its_intensity_km_per_mol": 4007, "total_intensity_km_per_mol": 9436, "highest_polar_longitudinal_frequency_cm-1": 3498, "lines": [{"frequency_cm-1": 61, "symmetry": "Au (∥ b)", "relative_intensity": 0, "raman_active": false, "kinetic_energy": "Fe 32%, O 24%, Cl 23%"}, {"frequency_cm-1": 67, "symmetry": "Au (∥ b)", "relative_intensity": 0, "raman_active": false, "kinetic_energy": "C 33%, O 32%, Fe 20%", "motion": "shifts C₄H₈O₂ groups"}, {"frequency_cm-1": 81, "symmetry": "Ag", "relative_intensity": null, "raman_active": true, "kinetic_energy": "Cl 38%, C 34%, H 15%", "motion": "turns C₄H₈O₂ groups"}, {"frequency_cm-1": 87, "symmetry": "Bu (⊥ b)", "relative_intensity": 0, "raman_active": false, "kinetic_energy": "C 36%, O 30%, Fe 16%", "motion": "shifts C₄H₈O₂ groups"}, {"frequency_cm-1": 88, "symmetry": "Bg", "relative_intensity": null, "raman_active": true, "kinetic_energy": "Cl 52%, C 27%"}, {"frequency_cm-1": 93, "symmetry": "Bg", "relative_intensity": null, "raman_active": true, "kinetic_energy": "Cl 35%, O 27%, C 26%"}, {"frequency_cm-1": 101, "symmetry": "Ag", "relative_intensity": null, "raman_active": true, "kinetic_energy": "Cl 41%, O 40%"}, {"frequency_cm-1": 106, "symmetry": "Bg", "relative_intensity": null, "raman_active": true, "kinetic_energy": "Cl 56%, O 29%"}, {"frequency_cm-1": 107, "symmetry": "Au (∥ b)", "relative_intensity": 0, "raman_active": false, "kinetic_energy": "O 35%, Cl 25%, Fe 21%"}, {"frequency_cm-1": 108, "symmetry": "Bu (⊥ b)", "relative_intensity": 0, "raman_active": false, "kinetic_energy": "Cl 50%, C 23%, O 21%"}, {"frequency_cm-1": 116, "symmetry": "Bu (⊥ b)", "relative_intensity": 0, "raman_active": false, "kinetic_energy": "Fe 34%, Cl 27%, O 24%"}, {"frequency_cm-1": 120, "symmetry": "Au (∥ b)", "relative_intensity": 0, "raman_active": false, "kinetic_energy": "Cl 46%, O 29%, Fe 15%"}, {"frequency_cm-1": 124, "symmetry": "Ag", "relative_intensity": null, "raman_active": true, "kinetic_energy": "Cl 88%"}, {"frequency_cm-1": 131, "symmetry": "Au (∥ b)", "relative_intensity": 0, "raman_active": false, "kinetic_energy": "Cl 48%, C 19%, O 18%"}, {"frequency_cm-1": 132, "symmetry": "Bg", "relative_intensity": null, "raman_active": true, "kinetic_energy": "O 53%, C 19%, Cl 17%"}, {"frequency_cm-1": 134, "symmetry": "Ag", "relative_intensity": null, "raman_active": true, "kinetic_energy": "O 36%, C 31%, Cl 19%", "motion": "turns C₄H₈O₂ groups"}, {"frequency_cm-1": 147, "symmetry": "Au (∥ b)", "relative_intensity": 0, "raman_active": false, "kinetic_energy": "O 27%, Cl 24%, C 23%"}, {"frequency_cm-1": 149, "symmetry": "Bg", "relative_intensity": null, "raman_active": true, "kinetic_energy": "O 60%, Cl 16%"}, {"frequency_cm-1": 150, "symmetry": "Bu (⊥ b)", "relative_intensity": 1, "raman_active": false, "kinetic_energy": "Cl 50%, Fe 30%"}, {"frequency_cm-1": 159, "symmetry": "Bu (⊥ b)", "relative_intensity": 0, "raman_active": false, "kinetic_energy": "Fe 34%, O 29%, Cl 17%"}, {"frequency_cm-1": 163, "symmetry": "Ag", "relative_intensity": null, "raman_active": true, "kinetic_energy": "O 71%", "motion": "shifts H₂O groups"}, {"frequency_cm-1": 177, "symmetry": "Bu (⊥ b)", "relative_intensity": 2, "raman_active": false, "kinetic_energy": "O 46%, Fe 24%, Cl 23%"}, {"frequency_cm-1": 178, "symmetry": "Ag", "relative_intensity": null, "raman_active": true, "kinetic_energy": "Cl 38%, O 26%, C 25%"}, {"frequency_cm-1": 188, "symmetry": "Bg", "relative_intensity": null, "raman_active": true, "kinetic_energy": "C 47%, O 25%, H 20%", "motion": "turns C₄H₈O₂ groups"}, {"frequency_cm-1": 189, "symmetry": "Au (∥ b)", "relative_intensity": 0, "raman_active": false, "kinetic_energy": "O 37%, Cl 32%, Fe 27%"}, {"frequency_cm-1": 195, "symmetry": "Ag", "relative_intensity": null, "raman_active": true, "kinetic_energy": "Cl 48%, C 22%, O 21%"}, {"frequency_cm-1": 204, "symmetry": "Ag", "relative_intensity": null, "raman_active": true, "kinetic_energy": "O 70%", "motion": "shifts H₂O groups"}, {"frequency_cm-1": 206, "symmetry": "Bu (⊥ b)", "relative_intensity": 0, "raman_active": false, "kinetic_energy": "O 66%, Fe 17%", "motion": "shifts H₂O groups"}, {"frequency_cm-1": 206, "symmetry": "Au (∥ b)", "relative_intensity": 1, "raman_active": false, "kinetic_energy": "Fe 61%, O 21%"}, {"frequency_cm-1": 214, "symmetry": "Au (∥ b)", "relative_intensity": 0, "raman_active": false, "kinetic_energy": "C 34%, Fe 32%, O 21%"}, {"frequency_cm-1": 217, "symmetry": "Bu (⊥ b)", "relative_intensity": 0, "raman_active": false, "kinetic_energy": "O 34%, C 27%, Fe 24%"}, {"frequency_cm-1": 221, "symmetry": "Bg", "relative_intensity": null, "raman_active": true, "kinetic_energy": "O 54%, Cl 36%", "motion": "shifts H₂O groups"}, {"frequency_cm-1": 240, "symmetry": "Bu (⊥ b)", "relative_intensity": 0, "raman_active": false, "kinetic_energy": "Cl 56%, Fe 42%"}, {"frequency_cm-1": 243, "symmetry": "Bg", "relative_intensity": null, "raman_active": true, "kinetic_energy": "Cl 78%, O 18%"}, {"frequency_cm-1": 261, "symmetry": "Au (∥ b)", "relative_intensity": 4, "raman_active": false, "kinetic_energy": "Cl 52%, O 36%"}, {"frequency_cm-1": 299, "symmetry": "Bu (⊥ b)", "relative_intensity": 0, "raman_active": false, "kinetic_energy": "H 40%, C 30%, O 27%", "motion": "bends C₄H₈O₂ groups"}, {"frequency_cm-1": 300, "symmetry": "Au (∥ b)", "relative_intensity": 0, "raman_active": false, "kinetic_energy": "O 36%, H 35%, C 26%", "motion": "bends C₄H₈O₂ groups"}, {"frequency_cm-1": 319, "symmetry": "Au (∥ b)", "relative_intensity": 1, "raman_active": false, "kinetic_energy": "H 42%, C 33%, O 22%", "motion": "bends C₄H₈O₂ groups"}, {"frequency_cm-1": 325, "symmetry": "Bu (⊥ b)", "relative_intensity": 0, "raman_active": false, "kinetic_energy": "H 38%, C 31%, O 29%", "motion": "bends C₄H₈O₂ groups"}, {"frequency_cm-1": 354, "symmetry": "Bg", "relative_intensity": null, "raman_active": true, "kinetic_energy": "O 89%", "motion": "shifts H₂O groups"}, {"frequency_cm-1": 368, "symmetry": "Ag", "relative_intensity": null, "raman_active": true, "kinetic_energy": "O 81%", "motion": "shifts H₂O groups"}, {"frequency_cm-1": 416, "symmetry": "Bu (⊥ b)", "relative_intensity": 2, "raman_active": false, "kinetic_energy": "O 63%, Fe 28%", "motion": "shifts H₂O groups"}, {"frequency_cm-1": 416, "symmetry": "Au (∥ b)", "relative_intensity": 0, "raman_active": false, "kinetic_energy": "O 64%, Fe 28%", "motion": "shifts H₂O groups"}, {"frequency_cm-1": 436, "symmetry": "Ag", "relative_intensity": null, "raman_active": true, "kinetic_energy": "O 43%, H 40%, C 18%", "motion": "bends C₄H₈O₂ groups"}, {"frequency_cm-1": 438, "symmetry": "Bg", "relative_intensity": null, "raman_active": true, "kinetic_energy": "O 45%, H 38%, C 17%", "motion": "bends C₄H₈O₂ groups"}, {"frequency_cm-1": 467, "symmetry": "Bg", "relative_intensity": null, "raman_active": true, "kinetic_energy": "O 44%, C 35%, H 21%", "motion": "bends C₄H₈O₂ groups"}, {"frequency_cm-1": 467, "symmetry": "Ag", "relative_intensity": null, "raman_active": true, "kinetic_energy": "O 45%, C 36%, H 19%", "motion": "bends C₄H₈O₂ groups"}, {"frequency_cm-1": 477, "symmetry": "Ag", "relative_intensity": null, "raman_active": true, "kinetic_energy": "C 58%, H 34%", "motion": "bends C₄H₈O₂ groups"}, {"frequency_cm-1": 482, "symmetry": "Bg", "relative_intensity": null, "raman_active": true, "kinetic_energy": "C 57%, H 36%", "motion": "bends C₄H₈O₂ groups"}, {"frequency_cm-1": 513, "symmetry": "Bg", "relative_intensity": null, "raman_active": true, "kinetic_energy": "H 96%", "motion": "turns H₂O groups"}, {"frequency_cm-1": 517, "symmetry": "Ag", "relative_intensity": null, "raman_active": true, "kinetic_energy": "H 98%", "motion": "turns H₂O groups"}, {"frequency_cm-1": 533, "symmetry": "Bu (⊥ b)", "relative_intensity": 0, "raman_active": false, "kinetic_energy": "H 98%", "motion": "turns H₂O groups"}, {"frequency_cm-1": 546, "symmetry": "Au (∥ b)", "relative_intensity": 2, "raman_active": false, "kinetic_energy": "H 98%", "motion": "turns H₂O groups"}, {"frequency_cm-1": 605, "symmetry": "Bu (⊥ b)", "relative_intensity": 0, "raman_active": false, "kinetic_energy": "H 59%, O 21%, C 20%", "motion": "bends C₄H₈O₂ groups"}, {"frequency_cm-1": 605, "symmetry": "Au (∥ b)", "relative_intensity": 0, "raman_active": false, "kinetic_energy": "H 60%, O 21%, C 19%", "motion": "bends C₄H₈O₂ groups"}, {"frequency_cm-1": 652, "symmetry": "Ag", "relative_intensity": null, "raman_active": true, "kinetic_energy": "H 92%", "motion": "turns H₂O groups"}, {"frequency_cm-1": 661, "symmetry": "Au (∥ b)", "relative_intensity": 0, "raman_active": false, "kinetic_energy": "H 93%", "motion": "turns H₂O groups"}, {"frequency_cm-1": 662, "symmetry": "Bg", "relative_intensity": null, "raman_active": true, "kinetic_energy": "H 93%", "motion": "turns H₂O groups"}, {"frequency_cm-1": 665, "symmetry": "Bu (⊥ b)", "relative_intensity": 14, "raman_active": false, "kinetic_energy": "H 93%", "motion": "turns H₂O groups"}, {"frequency_cm-1": 705, "symmetry": "Ag", "relative_intensity": null, "raman_active": true, "kinetic_energy": "H 96%", "motion": "turns H₂O groups"}, {"frequency_cm-1": 710, "symmetry": "Bg", "relative_intensity": null, "raman_active": true, "kinetic_energy": "H 95%", "motion": "turns H₂O groups"}, {"frequency_cm-1": 721, "symmetry": "Bu (⊥ b)", "relative_intensity": 0, "raman_active": false, "kinetic_energy": "H 96%", "motion": "turns H₂O groups"}, {"frequency_cm-1": 723, "symmetry": "Au (∥ b)", "relative_intensity": 0, "raman_active": false, "kinetic_energy": "H 94%", "motion": "turns H₂O groups"}, {"frequency_cm-1": 831, "symmetry": "Bg", "relative_intensity": null, "raman_active": true, "kinetic_energy": "C 52%, O 25%, H 23%"}, {"frequency_cm-1": 834, "symmetry": "Ag", "relative_intensity": null, "raman_active": true, "kinetic_energy": "C 55%, O 26%, H 19%"}, {"frequency_cm-1": 851, "symmetry": "Bg", "relative_intensity": null, "raman_active": true, "kinetic_energy": "H 48%, C 35%, O 17%", "motion": "bends C₄H₈O₂ groups"}, {"frequency_cm-1": 854, "symmetry": "Ag", "relative_intensity": null, "raman_active": true, "kinetic_energy": "H 52%, C 32%, O 16%", "motion": "bends C₄H₈O₂ groups"}, {"frequency_cm-1": 859, "symmetry": "Bu (⊥ b)", "relative_intensity": 6, "raman_active": false, "kinetic_energy": "C 39%, O 38%, H 22%", "motion": "stretches C–O symmetrically"}, {"frequency_cm-1": 860, "symmetry": "Au (∥ b)", "relative_intensity": 0, "raman_active": false, "kinetic_energy": "C 39%, O 39%, H 22%", "motion": "stretches C–O symmetrically"}, {"frequency_cm-1": 898, "symmetry": "Au (∥ b)", "relative_intensity": 0, "raman_active": false, "kinetic_energy": "C 43%, H 36%, O 21%"}, {"frequency_cm-1": 899, "symmetry": "Bu (⊥ b)", "relative_intensity": 0, "raman_active": false, "kinetic_energy": "C 44%, H 37%, O 19%"}, {"frequency_cm-1": 1012, "symmetry": "Ag", "relative_intensity": null, "raman_active": true, "kinetic_energy": "C 53%, H 41%"}, {"frequency_cm-1": 1018, "symmetry": "Bg", "relative_intensity": null, "raman_active": true, "kinetic_energy": "C 54%, H 40%"}, {"frequency_cm-1": 1052, "symmetry": "Bu (⊥ b)", "relative_intensity": 0, "raman_active": false, "kinetic_energy": "C 51%, H 40%", "motion": "bends C₄H₈O₂ groups"}, {"frequency_cm-1": 1054, "symmetry": "Au (∥ b)", "relative_intensity": 0, "raman_active": false, "kinetic_energy": "C 52%, H 40%", "motion": "bends C₄H₈O₂ groups"}, {"frequency_cm-1": 1071, "symmetry": "Ag", "relative_intensity": null, "raman_active": true, "kinetic_energy": "C 52%, O 36%", "motion": "stretches C–O antisymmetrically"}, {"frequency_cm-1": 1072, "symmetry": "Au (∥ b)", "relative_intensity": 3, "raman_active": false, "kinetic_energy": "C 52%, H 25%, O 23%", "motion": "stretches C–O antisymmetrically"}, {"frequency_cm-1": 1072, "symmetry": "Bg", "relative_intensity": null, "raman_active": true, "kinetic_energy": "C 52%, O 36%", "motion": "stretches C–O antisymmetrically"}, {"frequency_cm-1": 1076, "symmetry": "Bu (⊥ b)", "relative_intensity": 2, "raman_active": false, "kinetic_energy": "C 50%, H 31%, O 19%"}, {"frequency_cm-1": 1110, "symmetry": "Bu (⊥ b)", "relative_intensity": 0, "raman_active": false, "kinetic_energy": "C 55%, H 31%", "motion": "bends C₄H₈O₂ groups"}, {"frequency_cm-1": 1113, "symmetry": "Au (∥ b)", "relative_intensity": 1, "raman_active": false, "kinetic_energy": "C 54%, H 36%", "motion": "bends C₄H₈O₂ groups"}, {"frequency_cm-1": 1139, "symmetry": "Ag", "relative_intensity": null, "raman_active": true, "kinetic_energy": "C 53%, H 40%", "motion": "bends C₄H₈O₂ groups"}, {"frequency_cm-1": 1144, "symmetry": "Bg", "relative_intensity": null, "raman_active": true, "kinetic_energy": "C 53%, H 40%", "motion": "bends C₄H₈O₂ groups"}, {"frequency_cm-1": 1229, "symmetry": "Ag", "relative_intensity": null, "raman_active": true, "kinetic_energy": "H 95%", "motion": "bends C₄H₈O₂ groups"}, {"frequency_cm-1": 1234, "symmetry": "Bg", "relative_intensity": null, "raman_active": true, "kinetic_energy": "H 94%", "motion": "bends C₄H₈O₂ groups"}, {"frequency_cm-1": 1264, "symmetry": "Au (∥ b)", "relative_intensity": 0, "raman_active": false, "kinetic_energy": "H 85%", "motion": "bends C₄H₈O₂ groups"}, {"frequency_cm-1": 1269, "symmetry": "Bu (⊥ b)", "relative_intensity": 1, "raman_active": false, "kinetic_energy": "H 84%", "motion": "bends C₄H₈O₂ groups"}, {"frequency_cm-1": 1316, "symmetry": "Bu (⊥ b)", "relative_intensity": 0, "raman_active": false, "kinetic_energy": "H 78%", "motion": "bends C₄H₈O₂ groups"}, {"frequency_cm-1": 1321, "symmetry": "Au (∥ b)", "relative_intensity": 0, "raman_active": false, "kinetic_energy": "H 78%", "motion": "bends C₄H₈O₂ groups"}, {"frequency_cm-1": 1326, "symmetry": "Bg", "relative_intensity": null, "raman_active": true, "kinetic_energy": "H 82%", "motion": "bends C₄H₈O₂ groups"}, {"frequency_cm-1": 1327, "symmetry": "Ag", "relative_intensity": null, "raman_active": true, "kinetic_energy": "H 81%", "motion": "bends C₄H₈O₂ groups"}, {"frequency_cm-1": 1341, "symmetry": "Bg", "relative_intensity": null, "raman_active": true, "kinetic_energy": "H 82%", "motion": "bends C₄H₈O₂ groups"}, {"frequency_cm-1": 1347, "symmetry": "Ag", "relative_intensity": null, "raman_active": true, "kinetic_energy": "H 83%", "motion": "bends C₄H₈O₂ groups"}, {"frequency_cm-1": 1375, "symmetry": "Au (∥ b)", "relative_intensity": 0, "raman_active": false, "kinetic_energy": "H 77%, C 22%", "motion": "bends C₄H₈O₂ groups"}, {"frequency_cm-1": 1378, "symmetry": "Bu (⊥ b)", "relative_intensity": 0, "raman_active": false, "kinetic_energy": "H 77%, C 22%", "motion": "bends C₄H₈O₂ groups"}, {"frequency_cm-1": 1386, "symmetry": "Bu (⊥ b)", "relative_intensity": 0, "raman_active": false, "kinetic_energy": "H 77%, C 22%", "motion": "bends C₄H₈O₂ groups"}, {"frequency_cm-1": 1388, "symmetry": "Au (∥ b)", "relative_intensity": 0, "raman_active": false, "kinetic_energy": "H 77%, C 22%", "motion": "bends C₄H₈O₂ groups"}, {"frequency_cm-1": 1403, "symmetry": "Ag", "relative_intensity": null, "raman_active": true, "kinetic_energy": "H 71%, C 28%", "motion": "bends C₄H₈O₂ groups"}, {"frequency_cm-1": 1409, "symmetry": "Bg", "relative_intensity": null, "raman_active": true, "kinetic_energy": "H 71%, C 28%", "motion": "bends C₄H₈O₂ groups"}, {"frequency_cm-1": 1455, "symmetry": "Ag", "relative_intensity": null, "raman_active": true, "kinetic_energy": "H 93%", "motion": "bends C₄H₈O₂ groups"}, {"frequency_cm-1": 1456, "symmetry": "Au (∥ b)", "relative_intensity": 0, "raman_active": false, "kinetic_energy": "H 93%", "motion": "bends C₄H₈O₂ groups"}, {"frequency_cm-1": 1459, "symmetry": "Bu (⊥ b)", "relative_intensity": 0, "raman_active": false, "kinetic_energy": "H 92%", "motion": "bends C₄H₈O₂ groups"}, {"frequency_cm-1": 1461, "symmetry": "Bg", "relative_intensity": null, "raman_active": true, "kinetic_energy": "H 93%", "motion": "bends C₄H₈O₂ groups"}, {"frequency_cm-1": 1472, "symmetry": "Bu (⊥ b)", "relative_intensity": 0, "raman_active": false, "kinetic_energy": "H 92%", "motion": "bends C₄H₈O₂ groups"}, {"frequency_cm-1": 1473, "symmetry": "Bg", "relative_intensity": null, "raman_active": true, "kinetic_energy": "H 92%", "motion": "bends C₄H₈O₂ groups"}, {"frequency_cm-1": 1474, "symmetry": "Au (∥ b)", "relative_intensity": 0, "raman_active": false, "kinetic_energy": "H 92%", "motion": "bends C₄H₈O₂ groups"}, {"frequency_cm-1": 1480, "symmetry": "Ag", "relative_intensity": null, "raman_active": true, "kinetic_energy": "H 92%", "motion": "bends C₄H₈O₂ groups"}, {"frequency_cm-1": 1613, "symmetry": "Bu (⊥ b)", "relative_intensity": 9, "raman_active": false, "kinetic_energy": "H 93%", "motion": "bends H₂O groups"}, {"frequency_cm-1": 1617, "symmetry": "Au (∥ b)", "relative_intensity": 0, "raman_active": false, "kinetic_energy": "H 93%", "motion": "bends H₂O groups"}, {"frequency_cm-1": 1634, "symmetry": "Ag", "relative_intensity": null, "raman_active": true, "kinetic_energy": "H 93%", "motion": "bends H₂O groups"}, {"frequency_cm-1": 1638, "symmetry": "Bg", "relative_intensity": null, "raman_active": true, "kinetic_energy": "H 93%", "motion": "bends H₂O groups"}, {"frequency_cm-1": 3014, "symmetry": "Au (∥ b)", "relative_intensity": 1, "raman_active": false, "kinetic_energy": "H 94%", "motion": "stretches C–H"}, {"frequency_cm-1": 3014, "symmetry": "Bu (⊥ b)", "relative_intensity": 0, "raman_active": false, "kinetic_energy": "H 94%", "motion": "stretches C–H"}, {"frequency_cm-1": 3016, "symmetry": "Ag", "relative_intensity": null, "raman_active": true, "kinetic_energy": "H 94%", "motion": "stretches C–H"}, {"frequency_cm-1": 3017, "symmetry": "Bg", "relative_intensity": null, "raman_active": true, "kinetic_energy": "H 94%", "motion": "stretches C–H"}, {"frequency_cm-1": 3036, "symmetry": "Ag", "relative_intensity": null, "raman_active": true, "kinetic_energy": "H 94%", "motion": "stretches C–H"}, {"frequency_cm-1": 3037, "symmetry": "Bg", "relative_intensity": null, "raman_active": true, "kinetic_energy": "H 94%", "motion": "stretches C–H"}, {"frequency_cm-1": 3038, "symmetry": "Bu (⊥ b)", "relative_intensity": 1, "raman_active": false, "kinetic_energy": "H 94%", "motion": "stretches C–H"}, {"frequency_cm-1": 3038, "symmetry": "Au (∥ b)", "relative_intensity": 0, "raman_active": false, "kinetic_energy": "H 94%", "motion": "stretches C–H"}, {"frequency_cm-1": 3134, "symmetry": "Bg", "relative_intensity": null, "raman_active": true, "kinetic_energy": "H 91%", "motion": "stretches C–H antisymmetrically"}, {"frequency_cm-1": 3134, "symmetry": "Au (∥ b)", "relative_intensity": 0, "raman_active": false, "kinetic_energy": "H 91%", "motion": "stretches C–H antisymmetrically"}, {"frequency_cm-1": 3134, "symmetry": "Bu (⊥ b)", "relative_intensity": 0, "raman_active": false, "kinetic_energy": "H 91%", "motion": "stretches C–H antisymmetrically"}, {"frequency_cm-1": 3134, "symmetry": "Ag", "relative_intensity": null, "raman_active": true, "kinetic_energy": "H 91%", "motion": "stretches C–H"}, {"frequency_cm-1": 3139, "symmetry": "Bg", "relative_intensity": null, "raman_active": true, "kinetic_energy": "H 91%", "motion": "stretches C–H"}, {"frequency_cm-1": 3140, "symmetry": "Ag", "relative_intensity": null, "raman_active": true, "kinetic_energy": "H 91%", "motion": "stretches C–H"}, {"frequency_cm-1": 3140, "symmetry": "Au (∥ b)", "relative_intensity": 0, "raman_active": false, "kinetic_energy": "H 91%", "motion": "stretches C–H"}, {"frequency_cm-1": 3140, "symmetry": "Bu (⊥ b)", "relative_intensity": 0, "raman_active": false, "kinetic_energy": "H 91%", "motion": "stretches C–H"}, {"frequency_cm-1": 3389, "symmetry": "Bu (⊥ b)", "relative_intensity": 66, "raman_active": false, "kinetic_energy": "H 96%", "motion": "stretches O–H symmetrically"}, {"frequency_cm-1": 3392, "symmetry": "Au (∥ b)", "relative_intensity": 2, "raman_active": false, "kinetic_energy": "H 96%", "motion": "stretches O–H symmetrically"}, {"frequency_cm-1": 3397, "symmetry": "Ag", "relative_intensity": null, "raman_active": true, "kinetic_energy": "H 95%", "motion": "stretches O–H"}, {"frequency_cm-1": 3408, "symmetry": "Bg", "relative_intensity": null, "raman_active": true, "kinetic_energy": "H 92%", "motion": "stretches O–H antisymmetrically"}, {"frequency_cm-1": 3419, "symmetry": "Ag", "relative_intensity": null, "raman_active": true, "kinetic_energy": "H 94%", "motion": "stretches O–H"}, {"frequency_cm-1": 3440, "symmetry": "Bg", "relative_intensity": null, "raman_active": true, "kinetic_energy": "H 96%", "motion": "stretches O–H symmetrically"}, {"frequency_cm-1": 3448, "symmetry": "Au (∥ b)", "relative_intensity": 100, "raman_active": false, "kinetic_energy": "H 92%", "motion": "stretches O–H antisymmetrically"}, {"frequency_cm-1": 3462, "symmetry": "Bu (⊥ b)", "relative_intensity": 2, "raman_active": false, "kinetic_energy": "H 92%", "motion": "stretches O–H antisymmetrically"}]}, "structure": {"cell": {"a": 6.777, "b": 9.263, "c": 7.947, "beta": 118.72}, "sites": [["Fe", "2a", 0, 0, 0], ["H", "4e", 0.0634, 0.0891, 0.3435], ["H", "4e", 0.1084, 0.5774, 0.858], ["H", "4e", 0.2642, 0.2073, 0.8661], ["H", "4e", 0.3294, 0.5143, 0.223], ["H", "4e", 0.4726, 0.6218, 0.7541], ["H", "4e", 0.4485, 0.704, 0.4487], ["C", "4e", 0.4082, 0.1384, 0.9515], ["C", "4e", 0.4711, 0.0516, 0.8241], ["O", "4e", 0.1178, 0.0106, 0.2935], ["O", "4e", 0.3449, 0.0439, 0.0615], ["Cl", "4e", 0.0638, 0.7389, 0.0274]], "relaxed_in": "r²SCAN+rVV10", "starting_structure": "a measured one from the Crystallography Open Database"}, "ground_state": {"method": "r²SCAN+rVV10", "program": "dft", "energy_above_hull_meV_per_atom": 125, "magnetic_order": "antiferromagnetic"}, "notes_on_the_results": {"notes": ["The Born charges, as means over directions and each element's atoms, are 2.24 for Fe, 0.23 for H, 0.48 for C, −1.15 for O and −1.15 for Cl. A line's dipole needn't follow from the mean Born charges, since their principal values run from −0.15 to 1.29 for H, from 0.10 to 1.02 for C, from −1.53 to −0.57 for O and from −1.62 to −0.75 for Cl."]}, "run_times": {"this_property": ["r²SCAN+rVV10 finite-difference Γ-point phonons with their ground state (46 atoms, 48 k-points, spin-polarised): 2.0 h on 16 vCPUs (Intel Xeon).", "r²SCAN+rVV10 single point with Berry-phase polarisation, 70 runs (46 atoms, 120 k-points, spin-polarised): 66 s to 8.2 min each on 16 vCPUs, summing to 3.9 h.", "HSE06 single point (46 atoms, 20 k-points, spin-polarised): 2.8 min on 16 vCPUs (Intel Xeon).", "HSE06 DFPT permittivity and Born charges with their ground state (46 atoms, 20 k-points, further k-points of its own for the field's response, spin-polarised): 15 min on 32 vCPUs (Intel Xeon).", "Together these used 102 vCPU-hours."]}}